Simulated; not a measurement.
{"material": "amorphous Ti₀.₇Ca₀.₃O₁.₇ on 4H-SiC", "family": "amorphous insulators on GaN and silicon carbide", "design": {"channel": "4H-SiC", "host": "Ti", "guest": "Ca", "share": 0.3, "nitrogen": 0}, "what": "one periodic stack of amorphous Ti₀.₇Ca₀.₃O₁.₇ and 4H-SiC(0001), with two interfaces", "formula": "Ca11Ti26C120H24O75Si120", "method": "Quenched from the melt with the learned potential PET-MAD, and partly relaxed in r²SCAN with the channel's inner planes held. The barriers use this stack's line-up, HSE06 edges for the channel, and dielectric-dependent PBE0 edges for the vibrating glass. The channel is two mirrored halves, whose backs are capped with hydrogen and face each other across a gap.", "check_against_measurements": {"summary": "Barriers for holes were compared with 18 photoemission values from three groups, mostly of simple oxides on GaN. A change of insulator within one group's values was 0.63 eV off, against 1.03 eV for predicting no change, but among the metal oxides alone it was hardly better than predicting no change. Barriers for electrons failed the same check (1.6 eV off, no better than no change), and oxynitrides, the interface's own dipole and the other properties are unchecked.", "properties": {"barrier for holes": {"bar": "missed, with an error in a change of 0.63 eV, where 0.5 was allowed and predicting no change gives 1.03", "least_change_taken_as_resolved": "0.65 eV"}}, "failed": {"barrier for electrons": "an error in a change of 1.63 eV, against a bar of 0.50 and 1.60 for predicting no change"}}, "known_limit": "Against 12 measured cases on GaN and SiC, ten of this method's conduction edges were within about 0.8 eV, as often high as low. MgO's was about 3 eV too low, and that of an oxide of Al and Ti 1.5 eV too high. So a change in the barrier for electrons between insulators was no better than predicting none.", "caveats": ["By our own rule, a cell is partly crystallised if its cations' strongest Bragg peak is over half a perfect crystal's. Glassy ones have 0.15 to 0.4 of it, and some lie between.", "The hybrid's gaps of these glasses can miss those of real films by about 2 eV either way. Silica's is 9.9 eV against a measured 8.9 (Afanas'ev and Stesmans, 2000), and MgO's barriers on GaN are 2.3 eV for holes and 0.1 for electrons, against a measured 1.2 and 2.8 (Supardan and colleagues, 2019)."], "quench_ps": 13.8, "partly_crystallised": false, "strongest_bragg_peak_of_the_cations": 0.301, "barriers_ev": {"electrons": -0.237, "holes": 2.203}, "r2scan_gap_at_one_k_point_ev": 1.962, "largest_force_left_ev_angstrom": 0.103, "structure_from_learned_potential": {"lattice_angstrom": [[9.228, 5.328, 0.0], [-9.228, 5.328, 0.0], [0.0, 0.0, 45.521]], "sites_fractional": [["Si", 0.9975, 0.5041, 0.6031], ["Si", 0.1627, 0.8338, 0.6028], ["Si", 0.9938, 0.998, 0.6017], ["Si", 0.167, 0.3322, 0.604], ["Si", 0.3325, 0.6659, 0.6015], ["Si", 0.3306, 0.1681, 0.6034], ["Si", 0.497, 0.5, 0.6005], ["Si", 0.6634, 0.833, 0.6007], ["Si", 0.498, 0.9985, 0.6019], ["Si", 0.6644, 0.336, 0.6009], ["Si", 0.8303, 0.6678, 0.6004], ["Si", 0.8274, 0.1655, 0.6028], ["C", 0.1659, 0.6681, 0.5887], ["C", 0.3309, 0.0008, 0.5895], ["C", 0.1632, 0.1654, 0.5891], ["C", 0.3298, 0.4981, 0.5879], ["C", 0.4976, 0.8326, 0.5874], ["C", 0.496, 0.3326, 0.5878], ["C", 0.6637, 0.6666, 0.5872], ["C", 0.8296, 0.0007, 0.5877], ["C", 0.6634, 0.1676, 0.5881], ["C", 0.8325, 0.5017, 0.5875], ["C", 0.9979, 0.8338, 0.5877], ["C", 0.9988, 0.3343, 0.5906], ["Si", 0.1665, 0.667, 0.5471], ["Si", 0.3328, 0.0003, 0.5473], ["Si", 0.1662, 0.1666, 0.5473], ["Si", 0.3323, 0.4993, 0.5467], ["Si", 0.4995, 0.8332, 0.5464], ["Si", 0.4989, 0.3328, 0.5466], ["Si", 0.6661, 0.6666, 0.5462], ["Si", 0.8327, 0.0003, 0.5466], ["Si", 0.6661, 0.1667, 0.5468], ["Si", 0.8336, 0.5003, 0.5465], ["Si", 0.9999, 0.8335, 0.5466], ["Si", 0.0, 0.3336, 0.5478], ["C", 0.1667, 0.5, 0.533], ["C", 0.3333, 0.8333, 0.533], ["C", 0.1667, 1.0, 0.533], ["C", 0.3333, 0.3333, 0.533], ["C", 0.5, 0.6667, 0.533], ["C", 0.5, 0.1667, 0.533], ["C", 0.6667, 0.5, 0.533], ["C", 0.8333, 0.8333, 0.533], ["C", 0.6667, 1.0, 0.533], ["C", 0.8333, 0.3333, 0.533], ["C", 0.0, 0.6667, 0.533], ["C", 0.0, 0.1667, 0.533], ["Si", 0.1667, 0.5, 0.4914], ["Si", 0.3333, 0.8333, 0.4914], ["Si", 0.1667, 1.0, 0.4914], ["Si", 0.3333, 0.3333, 0.4914], ["Si", 0.5, 0.6667, 0.4914], ["Si", 0.5, 0.1667, 0.4914], ["Si", 0.6667, 0.5, 0.4914], ["Si", 0.8333, 0.8333, 0.4914], ["Si", 0.6667, 1.0, 0.4914], ["Si", 0.8333, 0.3333, 0.4914], ["Si", 0.0, 0.6667, 0.4914], ["Si", 0.0, 0.1667, 0.4914], ["C", 0.1667, 0.6667, 0.4775], ["C", 0.3333, 0.0, 0.4775], ["C", 0.1667, 0.1667, 0.4775], ["C", 0.3333, 0.5, 0.4775], ["C", 0.5, 0.8333, 0.4775], ["C", 0.5, 0.3333, 0.4775], ["C", 0.6667, 0.6667, 0.4775], ["C", 0.8333, 0.0, 0.4775], ["C", 0.6667, 0.1667, 0.4775], ["C", 0.8333, 0.5, 0.4775], ["C", 0.0, 0.8333, 0.4775], ["C", 0.0, 0.3333, 0.4775], ["Si", 0.1667, 0.6667, 0.4361], ["Si", 0.3333, 0.0, 0.4361], ["Si", 0.1667, 0.1667, 0.4361], ["Si", 0.3333, 0.5, 0.4361], ["Si", 0.5, 0.8333, 0.4361], ["Si", 0.5, 0.3333, 0.4361], ["Si", 0.6667, 0.6667, 0.4361], ["Si", 0.8333, 0.0, 0.4361], ["Si", 0.6667, 0.1667, 0.4361], ["Si", 0.8333, 0.5, 0.4361], ["Si", 0.0, 0.8333, 0.4361], ["Si", 0.0, 0.3333, 0.4361], ["C", 1.0, 0.5, 0.4224], ["C", 0.1667, 0.8333, 0.4224], ["C", 0.0, 0.0, 0.4224], ["C", 0.1667, 0.3333, 0.4224], ["C", 0.3333, 0.6667, 0.4224], ["C", 0.3333, 0.1667, 0.4224], ["C", 0.5, 0.5, 0.4224], ["C", 0.6667, 0.8333, 0.4224], ["C", 0.5, 1.0, 0.4224], ["C", 0.6667, 0.3333, 0.4224], ["C", 0.8333, 0.6667, 0.4224], ["C", 0.8333, 0.1667, 0.4224], ["Si", 1.0, 0.5, 0.3808], ["Si", 0.1667, 0.8333, 0.3808], ["Si", 0.0, 0.0, 0.3808], ["Si", 0.1667, 0.3333, 0.3808], ["Si", 0.3333, 0.6667, 0.3808], ["Si", 0.3333, 0.1667, 0.3808], ["Si", 0.5, 0.5, 0.3808], ["Si", 0.6667, 0.8333, 0.3808], ["Si", 0.5, 1.0, 0.3808], ["Si", 0.6667, 0.3333, 0.3808], ["Si", 0.8333, 0.6667, 0.3808], ["Si", 0.8333, 0.1667, 0.3808], ["C", 0.1667, 0.6667, 0.3669], ["C", 0.3333, 0.0, 0.3669], ["C", 0.1667, 0.1667, 0.3669], ["C", 0.3333, 0.5, 0.3669], ["C", 0.5, 0.8333, 0.3669], ["C", 0.5, 0.3333, 0.3669], ["C", 0.6667, 0.6667, 0.3669], ["C", 0.8333, 0.0, 0.3669], ["C", 0.6667, 0.1667, 0.3669], ["C", 0.8333, 0.5, 0.3669], ["C", 0.0, 0.8333, 0.3669], ["C", 0.0, 0.3333, 0.3669], ["H", 0.1667, 0.6667, 0.3434], ["H", 0.3333, 0.0, 0.3434], ["H", 0.1667, 0.1667, 0.3434], ["H", 0.3333, 0.5, 0.3434], ["H", 0.5, 0.8333, 0.3434], ["H", 0.5, 0.3333, 0.3434], ["H", 0.6667, 0.6667, 0.3434], ["H", 0.8333, 0.0, 0.3434], ["H", 0.6667, 0.1667, 0.3434], ["H", 0.8333, 0.5, 0.3434], ["H", 0.0, 0.8333, 0.3434], ["H", 0.0, 0.3333, 0.3434], ["Si", 0.001, 0.5023, 0.0004], ["Si", 0.1685, 0.8344, 0.9999], ["Si", 0.9999, 0.0027, 0.9985], ["Si", 0.1672, 0.3328, 0.9998], ["Si", 0.3341, 0.6678, 0.0004], ["Si", 0.3347, 0.1687, 0.9993], ["Si", 0.4994, 0.5039, 0.9996], ["Si", 0.6699, 0.8363, 0.001], ["Si", 0.4982, 0.9983, 0.9996], ["Si", 0.6712, 0.3385, 0.9997], ["Si", 0.8332, 0.6673, 0.0005], ["Si", 0.8402, 0.1712, 0.9994], ["C", 0.168, 0.668, 0.0138], ["C", 0.334, 0.0018, 0.0136], ["C", 0.1677, 0.1666, 0.0135], ["C", 0.3326, 0.5007, 0.0137], ["C", 0.5012, 0.834, 0.0141], ["C", 0.5017, 0.3365, 0.0126], ["C", 0.6676, 0.6682, 0.014], ["C", 0.835, 0.0027, 0.0138], ["C", 0.668, 0.1675, 0.0123], ["C", 0.8354, 0.5028, 0.0146], ["C", 0.001, 0.8353, 0.0127], ["C", 0.0027, 0.3368, 0.014], ["Si", 0.1668, 0.6667, 0.0554], ["Si", 0.3333, 0.0004, 0.0552], ["Si", 0.1667, 0.1664, 0.055], ["Si", 0.333, 0.5, 0.0552], ["Si", 0.5003, 0.8336, 0.0554], ["Si", 0.5002, 0.334, 0.0548], ["Si", 0.6668, 0.6667, 0.0554], ["Si", 0.8337, 0.0006, 0.0552], ["Si", 0.6669, 0.1666, 0.0546], ["Si", 0.8336, 0.5004, 0.0556], ["Si", 0.0003, 0.834, 0.0548], ["Si", 0.0004, 0.3339, 0.0553], ["C", 0.1667, 0.5, 0.069], ["C", 0.3333, 0.8333, 0.069], ["C", 0.1667, 1.0, 0.069], ["C", 0.3333, 0.3333, 0.069], ["C", 0.5, 0.6667, 0.069], ["C", 0.5, 0.1667, 0.069], ["C", 0.6667, 0.5, 0.069], ["C", 0.8333, 0.8333, 0.069], ["C", 0.6667, 1.0, 0.069], ["C", 0.8333, 0.3333, 0.069], ["C", 0.0, 0.6667, 0.069], ["C", 0.0, 0.1667, 0.069], ["Si", 0.1667, 0.5, 0.1106], ["Si", 0.3333, 0.8333, 0.1106], ["Si", 0.1667, 1.0, 0.1106], ["Si", 0.3333, 0.3333, 0.1106], ["Si", 0.5, 0.6667, 0.1106], ["Si", 0.5, 0.1667, 0.1106], ["Si", 0.6667, 0.5, 0.1106], ["Si", 0.8333, 0.8333, 0.1106], ["Si", 0.6667, 1.0, 0.1106], ["Si", 0.8333, 0.3333, 0.1106], ["Si", 0.0, 0.6667, 0.1106], ["Si", 0.0, 0.1667, 0.1106], ["C", 0.1667, 0.6667, 0.1245], ["C", 0.3333, 0.0, 0.1245], ["C", 0.1667, 0.1667, 0.1245], ["C", 0.3333, 0.5, 0.1245], ["C", 0.5, 0.8333, 0.1245], ["C", 0.5, 0.3333, 0.1245], ["C", 0.6667, 0.6667, 0.1245], ["C", 0.8333, 0.0, 0.1245], ["C", 0.6667, 0.1667, 0.1245], ["C", 0.8333, 0.5, 0.1245], ["C", 0.0, 0.8333, 0.1245], ["C", 0.0, 0.3333, 0.1245], ["Si", 0.1667, 0.6667, 0.1659], ["Si", 0.3333, 0.0, 0.1659], ["Si", 0.1667, 0.1667, 0.1659], ["Si", 0.3333, 0.5, 0.1659], ["Si", 0.5, 0.8333, 0.1659], ["Si", 0.5, 0.3333, 0.1659], ["Si", 0.6667, 0.6667, 0.1659], ["Si", 0.8333, 0.0, 0.1659], ["Si", 0.6667, 0.1667, 0.1659], ["Si", 0.8333, 0.5, 0.1659], ["Si", 0.0, 0.8333, 0.1659], ["Si", 0.0, 0.3333, 0.1659], ["C", 1.0, 0.5, 0.1796], ["C", 0.1667, 0.8333, 0.1796], ["C", 0.0, 0.0, 0.1796], ["C", 0.1667, 0.3333, 0.1796], ["C", 0.3333, 0.6667, 0.1796], ["C", 0.3333, 0.1667, 0.1796], ["C", 0.5, 0.5, 0.1796], ["C", 0.6667, 0.8333, 0.1796], ["C", 0.5, 1.0, 0.1796], ["C", 0.6667, 0.3333, 0.1796], ["C", 0.8333, 0.6667, 0.1796], ["C", 0.8333, 0.1667, 0.1796], ["Si", 1.0, 0.5, 0.2212], ["Si", 0.1667, 0.8333, 0.2212], ["Si", 0.0, 0.0, 0.2212], ["Si", 0.1667, 0.3333, 0.2212], ["Si", 0.3333, 0.6667, 0.2212], ["Si", 0.3333, 0.1667, 0.2212], ["Si", 0.5, 0.5, 0.2212], ["Si", 0.6667, 0.8333, 0.2212], ["Si", 0.5, 1.0, 0.2212], ["Si", 0.6667, 0.3333, 0.2212], ["Si", 0.8333, 0.6667, 0.2212], ["Si", 0.8333, 0.1667, 0.2212], ["C", 0.1667, 0.6667, 0.2351], ["C", 0.3333, 0.0, 0.2351], ["C", 0.1667, 0.1667, 0.2351], ["C", 0.3333, 0.5, 0.2351], ["C", 0.5, 0.8333, 0.2351], ["C", 0.5, 0.3333, 0.2351], ["C", 0.6667, 0.6667, 0.2351], ["C", 0.8333, 0.0, 0.2351], ["C", 0.6667, 0.1667, 0.2351], ["C", 0.8333, 0.5, 0.2351], ["C", 0.0, 0.8333, 0.2351], ["C", 0.0, 0.3333, 0.2351], ["H", 0.1667, 0.6667, 0.2586], ["H", 0.3333, 0.0, 0.2586], ["H", 0.1667, 0.1667, 0.2586], ["H", 0.3333, 0.5, 0.2586], ["H", 0.5, 0.8333, 0.2586], ["H", 0.5, 0.3333, 0.2586], ["H", 0.6667, 0.6667, 0.2586], ["H", 0.8333, 0.0, 0.2586], ["H", 0.6667, 0.1667, 0.2586], ["H", 0.8333, 0.5, 0.2586], ["H", 0.0, 0.8333, 0.2586], ["H", 0.0, 0.3333, 0.2586], ["O", 0.5003, 0.9871, 0.6375], ["O", 0.6573, 0.6639, 0.681], ["O", 0.7154, 0.0392, 0.7399], ["O", 0.9989, 0.5239, 0.6388], ["O", 0.0713, 0.3257, 0.9093], ["O", 0.6855, 0.5476, 0.8657], ["Ti", 0.8337, 0.855, 0.6636], ["Ti", 0.3059, 0.1374, 0.9242], ["O", 0.9482, 0.8086, 0.6851], ["O", 0.7333, 0.7761, 0.7347], ["O", 0.1473, 0.5397, 0.7625], ["O", 0.8283, 0.659, 0.9639], ["Ti", 0.8591, 0.5258, 0.9426], ["O", 0.6702, 0.4951, 0.7348], ["O", 0.3454, 0.6809, 0.964], ["O", 0.9655, 0.6837, 0.7344], ["O", 0.9457, 0.6693, 0.9119], ["Ti", 0.0245, 0.2001, 0.9366], ["O", 0.3434, 0.1087, 0.8224], ["Ti", 0.1847, 0.122, 0.7379], ["O", 0.0485, 0.1866, 0.7443], ["O", 0.6653, 0.265, 0.8594], ["O", 0.8177, 0.0645, 0.9118], ["Ca", 0.6762, 0.1522, 0.9369], ["O", 0.461, 0.7466, 0.7396], ["Ti", 0.0575, 0.6828, 0.8784], ["O", 0.4857, 0.9848, 0.9636], ["Ti", 0.6278, 0.6809, 0.8702], ["O", 0.6595, 0.8272, 0.637], ["O", 0.1821, 0.8287, 0.9639], ["Ca", 0.1533, 0.3456, 0.7818], ["O", 0.9898, 0.0061, 0.9631], ["O", 0.1842, 0.3339, 0.64], ["O", 0.1408, 0.6843, 0.6869], ["O", 0.8776, 0.1821, 0.852], ["O", 0.3198, 0.255, 0.7634], ["O", 0.6195, 0.6945, 0.8278], ["O", 0.394, 0.5385, 0.7768], ["O", 0.2781, 0.8363, 0.7691], ["Ti", 0.8622, 0.3459, 0.84], ["Ti", 0.3875, 0.7682, 0.8804], ["Ca", 0.4323, 0.0678, 0.8633], ["O", 0.7825, 0.9662, 0.6869], ["O", 0.5452, 0.4298, 0.8081], ["Ti", 0.3235, 0.3101, 0.6673], ["O", 0.8165, 0.5293, 0.6847], ["Ca", 0.4643, 0.4982, 0.732], ["O", 0.8607, 0.1827, 0.9637], ["O", 0.6642, 0.3581, 0.6362], ["O", 0.8631, 0.3387, 0.7544], ["O", 0.4937, 0.5265, 0.9641], ["Ti", 0.6576, 0.4909, 0.6611], ["Ti", 0.3282, 0.6908, 0.7701], ["O", 0.353, 0.5043, 0.6855], ["Ti", 0.7637, 0.0214, 0.8749], ["Ti", 0.1297, 0.8377, 0.7484], ["O", 0.5631, 0.9444, 0.8688], ["Ca", 0.7012, 0.3194, 0.7129], ["O", 0.0199, 0.3957, 0.8126], ["O", 0.3587, 0.6978, 0.8109], ["O", 0.341, 0.1716, 0.9632], ["O", 0.2675, 0.815, 0.859], ["O", 0.9976, 0.7536, 0.8507], ["Ti", 0.4326, 0.5747, 0.8161], ["O", 0.5095, 0.3624, 0.6843], ["Ca", 0.1097, 0.4522, 0.674], ["O", 0.2272, 0.2153, 0.6992], ["Ti", 0.9617, 0.4854, 0.7832], ["O", 0.3444, 0.6597, 0.6374], ["Ti", 0.4803, 0.6638, 0.6642], ["O", 0.9882, 0.4933, 0.8645], ["O", 0.824, 0.6705, 0.6365], ["O", 0.8047, 0.1527, 0.6382], ["O", 0.7601, 0.3831, 0.9126], ["O", 0.4098, 0.6158, 0.866], ["Ca", 0.875, 0.8453, 0.927], ["O", 0.969, 0.9812, 0.6372], ["O", 0.0939, 0.9676, 0.7662], ["O", 0.7877, 0.8618, 0.8719], ["O", 0.9933, 0.5111, 0.9639], ["O", 0.2826, 0.3658, 0.8243], ["Ti", 0.6387, 0.867, 0.7221], ["O", 0.511, 0.8256, 0.6847], ["Ti", 0.6597, 0.0274, 0.6644], ["Ti", 0.801, 0.6589, 0.718], ["O", 0.2186, 0.6979, 0.9069], ["O", 0.9985, 0.6668, 0.7902], ["O", 0.2269, 0.9803, 0.7202], ["O", 0.6684, 0.8268, 0.9643], ["O", 0.4757, 0.8124, 0.9182], ["Ti", 0.3797, 0.2752, 0.8051], ["O", 0.1322, 0.1076, 0.9149], ["O", 0.4995, 0.5038, 0.6369], ["O", 0.6928, 0.3547, 0.964], ["O", 0.151, 0.8294, 0.6387], ["O", 0.797, 0.4098, 0.81], ["Ti", 0.0074, 0.6799, 0.6649], ["O", 0.9085, 0.2851, 0.6993], ["O", 0.159, 0.3208, 0.9642], ["O", 0.5924, 0.1045, 0.6886], ["O", 0.4491, 0.263, 0.896], ["Ca", 0.1825, 0.8558, 0.8157], ["Ti", 0.3167, 0.8278, 0.9388], ["Ti", 0.6394, 0.3777, 0.8849], ["O", 0.3394, 0.9886, 0.9138], ["Ca", 0.7866, 0.6161, 0.8169], ["O", 0.3289, 0.1796, 0.6395], ["Ti", 0.8909, 0.2058, 0.7335], ["Ca", 0.146, 0.3858, 0.8648], ["O", 0.6149, 0.6655, 0.9115], ["Ti", 0.5197, 0.6872, 0.9432], ["Ca", 0.3361, 0.9287, 0.6779]]}, "structure_after_r2scan": {"lattice_angstrom": [[9.228, 5.328, 0.0], [-9.228, 5.328, 0.0], [0.0, 0.0, 45.521]], "sites_fractional": [["Si", 0.9985, 0.503, 0.603], ["Si", 0.1637, 0.8329, 0.6026], ["Si", 0.9949, 0.9974, 0.6018], ["Si", 0.1679, 0.3311, 0.604], ["Si", 0.3334, 0.6655, 0.6017], ["Si", 0.3316, 0.167, 0.6033], ["Si", 0.4981, 0.4994, 0.6006], ["Si", 0.6645, 0.8321, 0.6008], ["Si", 0.4997, 0.9979, 0.6018], ["Si", 0.6652, 0.3353, 0.6011], ["Si", 0.831, 0.667, 0.6005], ["Si", 0.8288, 0.1649, 0.6029], ["C", 0.1667, 0.6673, 0.5888], ["C", 0.3321, 1.0, 0.5897], ["C", 0.1642, 0.1645, 0.5892], ["C", 0.3308, 0.4978, 0.5882], ["C", 0.4986, 0.832, 0.5876], ["C", 0.4969, 0.3321, 0.588], ["C", 0.6646, 0.666, 0.5874], ["C", 0.8307, 0.0002, 0.588], ["C", 0.6646, 0.1673, 0.5884], ["C", 0.8332, 0.5009, 0.5878], ["C", 0.9987, 0.8331, 0.5879], ["C", 0.9998, 0.3337, 0.5908], ["Si", 0.1667, 0.6668, 0.5471], ["Si", 0.333, 0.0001, 0.5473], ["Si", 0.1663, 0.1663, 0.5473], ["Si", 0.3325, 0.4992, 0.5468], ["Si", 0.4997, 0.833, 0.5465], ["Si", 0.499, 0.3326, 0.5466], ["Si", 0.6662, 0.6665, 0.5462], ["Si", 0.8328, 0.0001, 0.5467], ["Si", 0.6663, 0.1667, 0.5469], ["Si", 0.8337, 0.5002, 0.5466], ["Si", 0.9999, 0.8333, 0.5466], ["Si", 0.0002, 0.3334, 0.5478], ["C", 0.1667, 0.5, 0.533], ["C", 0.3333, 0.8333, 0.533], ["C", 0.1667, 1.0, 0.533], ["C", 0.3333, 0.3333, 0.533], ["C", 0.5, 0.6667, 0.533], ["C", 0.5, 0.1667, 0.533], ["C", 0.6667, 0.5, 0.533], ["C", 0.8333, 0.8333, 0.533], ["C", 0.6667, 1.0, 0.533], ["C", 0.8333, 0.3333, 0.533], ["C", 0.0, 0.6667, 0.533], ["C", 0.0, 0.1667, 0.533], ["Si", 0.1667, 0.5, 0.4914], ["Si", 0.3333, 0.8333, 0.4914], ["Si", 0.1667, 1.0, 0.4914], ["Si", 0.3333, 0.3333, 0.4914], ["Si", 0.5, 0.6667, 0.4914], ["Si", 0.5, 0.1667, 0.4914], ["Si", 0.6667, 0.5, 0.4914], ["Si", 0.8333, 0.8333, 0.4914], ["Si", 0.6667, 1.0, 0.4914], ["Si", 0.8333, 0.3333, 0.4914], ["Si", 0.0, 0.6667, 0.4914], ["Si", 0.0, 0.1667, 0.4914], ["C", 0.1667, 0.6667, 0.4775], ["C", 0.3333, 0.0, 0.4775], ["C", 0.1667, 0.1667, 0.4775], ["C", 0.3333, 0.5, 0.4775], ["C", 0.5, 0.8333, 0.4775], ["C", 0.5, 0.3333, 0.4775], ["C", 0.6667, 0.6667, 0.4775], ["C", 0.8333, 0.0, 0.4775], ["C", 0.6667, 0.1667, 0.4775], ["C", 0.8333, 0.5, 0.4775], ["C", 0.0, 0.8333, 0.4775], ["C", 0.0, 0.3333, 0.4775], ["Si", 0.1667, 0.6667, 0.4361], ["Si", 0.3333, 0.0, 0.4361], ["Si", 0.1667, 0.1667, 0.4361], ["Si", 0.3333, 0.5, 0.4361], ["Si", 0.5, 0.8333, 0.4361], ["Si", 0.5, 0.3333, 0.4361], ["Si", 0.6667, 0.6667, 0.4361], ["Si", 0.8333, 0.0, 0.4361], ["Si", 0.6667, 0.1667, 0.4361], ["Si", 0.8333, 0.5, 0.4361], ["Si", 0.0, 0.8333, 0.4361], ["Si", 0.0, 0.3333, 0.4361], ["C", 1.0, 0.5, 0.4224], ["C", 0.1667, 0.8333, 0.4224], ["C", 0.0, 0.0, 0.4224], ["C", 0.1667, 0.3333, 0.4224], ["C", 0.3333, 0.6667, 0.4224], ["C", 0.3333, 0.1667, 0.4224], ["C", 0.5, 0.5, 0.4224], ["C", 0.6667, 0.8333, 0.4224], ["C", 0.5, 1.0, 0.4224], ["C", 0.6667, 0.3333, 0.4224], ["C", 0.8333, 0.6667, 0.4224], ["C", 0.8333, 0.1667, 0.4224], ["Si", 1.0, 0.5, 0.3808], ["Si", 0.1667, 0.8333, 0.3808], ["Si", 0.0, 0.0, 0.3808], ["Si", 0.1667, 0.3333, 0.3808], ["Si", 0.3333, 0.6667, 0.3808], ["Si", 0.3333, 0.1667, 0.3808], ["Si", 0.5, 0.5, 0.3808], ["Si", 0.6667, 0.8333, 0.3808], ["Si", 0.5, 1.0, 0.3808], ["Si", 0.6667, 0.3333, 0.3808], ["Si", 0.8333, 0.6667, 0.3808], ["Si", 0.8333, 0.1667, 0.3808], ["C", 0.1667, 0.6667, 0.3669], ["C", 0.3333, 0.0, 0.3669], ["C", 0.1667, 0.1667, 0.3669], ["C", 0.3333, 0.5, 0.3669], ["C", 0.5, 0.8333, 0.3669], ["C", 0.5, 0.3333, 0.3669], ["C", 0.6667, 0.6667, 0.3669], ["C", 0.8333, 0.0, 0.3669], ["C", 0.6667, 0.1667, 0.3669], ["C", 0.8333, 0.5, 0.3669], ["C", 0.0, 0.8333, 0.3669], ["C", 0.0, 0.3333, 0.3669], ["H", 0.1667, 0.6667, 0.3434], ["H", 0.3333, 0.0, 0.3434], ["H", 0.1667, 0.1667, 0.3434], ["H", 0.3333, 0.5, 0.3434], ["H", 0.5, 0.8333, 0.3434], ["H", 0.5, 0.3333, 0.3434], ["H", 0.6667, 0.6667, 0.3434], ["H", 0.8333, 0.0, 0.3434], ["H", 0.6667, 0.1667, 0.3434], ["H", 0.8333, 0.5, 0.3434], ["H", 0.0, 0.8333, 0.3434], ["H", 0.0, 0.3333, 0.3434], ["Si", 0.0012, 0.5006, 0.0007], ["Si", 0.1689, 0.8326, 0.9999], ["Si", 0.9998, 0.0005, 0.9987], ["Si", 0.1671, 0.3312, 0.0001], ["Si", 0.3345, 0.666, 0.0007], ["Si", 0.3349, 0.1668, 0.9994], ["Si", 0.4994, 0.5019, 1.0], ["Si", 0.6693, 0.8339, 0.0013], ["Si", 0.498, 0.9963, 0.9996], ["Si", 0.6712, 0.3367, 0.9997], ["Si", 0.8334, 0.6654, 0.0005], ["Si", 0.8399, 0.1691, 0.9997], ["C", 0.1682, 0.6665, 0.0139], ["C", 0.3341, 0.0003, 0.0136], ["C", 0.1679, 0.1651, 0.0134], ["C", 0.3325, 0.4989, 0.0138], ["C", 0.5014, 0.8327, 0.0142], ["C", 0.5018, 0.3348, 0.0126], ["C", 0.668, 0.6664, 0.0141], ["C", 0.8348, 0.0008, 0.0139], ["C", 0.6679, 0.1658, 0.0122], ["C", 0.8354, 0.5012, 0.0146], ["C", 0.0013, 0.8336, 0.0126], ["C", 0.0026, 0.3352, 0.014], ["Si", 0.1668, 0.6664, 0.0554], ["Si", 0.3332, 0.0001, 0.0551], ["Si", 0.1668, 0.166, 0.0549], ["Si", 0.3328, 0.4996, 0.0553], ["Si", 0.5003, 0.8333, 0.0554], ["Si", 0.5002, 0.3336, 0.0548], ["Si", 0.6669, 0.6664, 0.0554], ["Si", 0.8336, 0.0002, 0.0552], ["Si", 0.6668, 0.1662, 0.0546], ["Si", 0.8336, 0.5002, 0.0556], ["Si", 0.0004, 0.8336, 0.0548], ["Si", 0.0004, 0.3337, 0.0553], ["C", 0.1667, 0.5, 0.069], ["C", 0.3333, 0.8333, 0.069], ["C", 0.1667, 1.0, 0.069], ["C", 0.3333, 0.3333, 0.069], ["C", 0.5, 0.6667, 0.069], ["C", 0.5, 0.1667, 0.069], ["C", 0.6667, 0.5, 0.069], ["C", 0.8333, 0.8333, 0.069], ["C", 0.6667, 1.0, 0.069], ["C", 0.8333, 0.3333, 0.069], ["C", 0.0, 0.6667, 0.069], ["C", 0.0, 0.1667, 0.069], ["Si", 0.1667, 0.5, 0.1106], ["Si", 0.3333, 0.8333, 0.1106], ["Si", 0.1667, 1.0, 0.1106], ["Si", 0.3333, 0.3333, 0.1106], ["Si", 0.5, 0.6667, 0.1106], ["Si", 0.5, 0.1667, 0.1106], ["Si", 0.6667, 0.5, 0.1106], ["Si", 0.8333, 0.8333, 0.1106], ["Si", 0.6667, 1.0, 0.1106], ["Si", 0.8333, 0.3333, 0.1106], ["Si", 0.0, 0.6667, 0.1106], ["Si", 0.0, 0.1667, 0.1106], ["C", 0.1667, 0.6667, 0.1245], ["C", 0.3333, 0.0, 0.1245], ["C", 0.1667, 0.1667, 0.1245], ["C", 0.3333, 0.5, 0.1245], ["C", 0.5, 0.8333, 0.1245], ["C", 0.5, 0.3333, 0.1245], ["C", 0.6667, 0.6667, 0.1245], ["C", 0.8333, 0.0, 0.1245], ["C", 0.6667, 0.1667, 0.1245], ["C", 0.8333, 0.5, 0.1245], ["C", 0.0, 0.8333, 0.1245], ["C", 0.0, 0.3333, 0.1245], ["Si", 0.1667, 0.6667, 0.1659], ["Si", 0.3333, 0.0, 0.1659], ["Si", 0.1667, 0.1667, 0.1659], ["Si", 0.3333, 0.5, 0.1659], ["Si", 0.5, 0.8333, 0.1659], ["Si", 0.5, 0.3333, 0.1659], ["Si", 0.6667, 0.6667, 0.1659], ["Si", 0.8333, 0.0, 0.1659], ["Si", 0.6667, 0.1667, 0.1659], ["Si", 0.8333, 0.5, 0.1659], ["Si", 0.0, 0.8333, 0.1659], ["Si", 0.0, 0.3333, 0.1659], ["C", 1.0, 0.5, 0.1796], ["C", 0.1667, 0.8333, 0.1796], ["C", 0.0, 0.0, 0.1796], ["C", 0.1667, 0.3333, 0.1796], ["C", 0.3333, 0.6667, 0.1796], ["C", 0.3333, 0.1667, 0.1796], ["C", 0.5, 0.5, 0.1796], ["C", 0.6667, 0.8333, 0.1796], ["C", 0.5, 1.0, 0.1796], ["C", 0.6667, 0.3333, 0.1796], ["C", 0.8333, 0.6667, 0.1796], ["C", 0.8333, 0.1667, 0.1796], ["Si", 1.0, 0.5, 0.2212], ["Si", 0.1667, 0.8333, 0.2212], ["Si", 0.0, 0.0, 0.2212], ["Si", 0.1667, 0.3333, 0.2212], ["Si", 0.3333, 0.6667, 0.2212], ["Si", 0.3333, 0.1667, 0.2212], ["Si", 0.5, 0.5, 0.2212], ["Si", 0.6667, 0.8333, 0.2212], ["Si", 0.5, 1.0, 0.2212], ["Si", 0.6667, 0.3333, 0.2212], ["Si", 0.8333, 0.6667, 0.2212], ["Si", 0.8333, 0.1667, 0.2212], ["C", 0.1667, 0.6667, 0.2351], ["C", 0.3333, 0.0, 0.2351], ["C", 0.1667, 0.1667, 0.2351], ["C", 0.3333, 0.5, 0.2351], ["C", 0.5, 0.8333, 0.2351], ["C", 0.5, 0.3333, 0.2351], ["C", 0.6667, 0.6667, 0.2351], ["C", 0.8333, 0.0, 0.2351], ["C", 0.6667, 0.1667, 0.2351], ["C", 0.8333, 0.5, 0.2351], ["C", 0.0, 0.8333, 0.2351], ["C", 0.0, 0.3333, 0.2351], ["H", 0.1667, 0.6667, 0.2586], ["H", 0.3333, 0.0, 0.2586], ["H", 0.1667, 0.1667, 0.2586], ["H", 0.3333, 0.5, 0.2586], ["H", 0.5, 0.8333, 0.2586], ["H", 0.5, 0.3333, 0.2586], ["H", 0.6667, 0.6667, 0.2586], ["H", 0.8333, 0.0, 0.2586], ["H", 0.6667, 0.1667, 0.2586], ["H", 0.8333, 0.5, 0.2586], ["H", 0.0, 0.8333, 0.2586], ["H", 0.0, 0.3333, 0.2586], ["O", 0.505, 0.9872, 0.6375], ["O", 0.6588, 0.6651, 0.6825], ["O", 0.7069, 0.0196, 0.739], ["O", 0.0003, 0.5222, 0.639], ["O", 0.0677, 0.3098, 0.9091], ["O", 0.6928, 0.5384, 0.8666], ["Ti", 0.8381, 0.8526, 0.6633], ["Ti", 0.3089, 0.1307, 0.9243], ["O", 0.9519, 0.8057, 0.6855], ["O", 0.766, 0.789, 0.7355], ["O", 0.1529, 0.5137, 0.7625], ["O", 0.8303, 0.6558, 0.9639], ["Ti", 0.8592, 0.5199, 0.9428], ["O", 0.6751, 0.4927, 0.7353], ["O", 0.3465, 0.6777, 0.9642], ["O", 0.9698, 0.6696, 0.7352], ["O", 0.9472, 0.66, 0.9114], ["Ti", 0.0243, 0.1919, 0.938], ["O", 0.3473, 0.0917, 0.8222], ["Ti", 0.1868, 0.1038, 0.7373], ["O", 0.0432, 0.1563, 0.7448], ["O", 0.6706, 0.2492, 0.8604], ["O", 0.8147, 0.0487, 0.9126], ["Ca", 0.6768, 0.1449, 0.9368], ["O", 0.4723, 0.7146, 0.7387], ["Ti", 0.0605, 0.6714, 0.8783], ["O", 0.486, 0.9812, 0.9636], ["Ti", 0.6316, 0.6703, 0.8702], ["O", 0.6617, 0.825, 0.6373], ["O", 0.1828, 0.8253, 0.9639], ["Ca", 0.152, 0.319, 0.782], ["O", 0.9897, 0.0032, 0.9632], ["O", 0.1852, 0.3309, 0.6402], ["O", 0.1427, 0.6842, 0.6877], ["O", 0.8853, 0.1685, 0.8531], ["O", 0.3198, 0.2343, 0.7633], ["O", 0.6226, 0.6754, 0.8278], ["O", 0.3991, 0.5113, 0.7764], ["O", 0.2851, 0.8106, 0.7664], ["Ti", 0.8662, 0.3294, 0.8409], ["Ti", 0.3897, 0.7547, 0.8806], ["Ca", 0.4346, 0.0538, 0.8637], ["O", 0.7894, 0.9648, 0.6869], ["O", 0.5503, 0.41, 0.8096], ["Ti", 0.3256, 0.3078, 0.6669], ["O", 0.82, 0.5272, 0.6848], ["Ca", 0.4571, 0.4687, 0.7295], ["O", 0.8608, 0.1788, 0.9639], ["O", 0.6657, 0.3572, 0.6366], ["O", 0.8676, 0.311, 0.7558], ["O", 0.4944, 0.5228, 0.9643], ["Ti", 0.6603, 0.4896, 0.6611], ["Ti", 0.3357, 0.6642, 0.7687], ["O", 0.3533, 0.5013, 0.6851], ["Ti", 0.7663, 0.0081, 0.8755], ["Ti", 0.1454, 0.8227, 0.7447], ["O", 0.567, 0.9292, 0.8688], ["Ca", 0.7186, 0.3209, 0.7135], ["O", 0.0283, 0.3782, 0.8142], ["O", 0.3643, 0.6754, 0.8093], ["O", 0.3423, 0.168, 0.9631], ["O", 0.2724, 0.8009, 0.8583], ["O", 0.0044, 0.7428, 0.85], ["Ti", 0.4376, 0.5526, 0.8154], ["O", 0.5121, 0.3636, 0.6847], ["Ca", 0.1118, 0.4495, 0.6734], ["O", 0.2375, 0.2158, 0.7003], ["Ti", 0.9685, 0.4629, 0.7842], ["O", 0.3449, 0.6602, 0.6377], ["Ti", 0.4817, 0.6627, 0.664], ["O", 0.9887, 0.4794, 0.8652], ["O", 0.8243, 0.6699, 0.6369], ["O", 0.8093, 0.1527, 0.6385], ["O", 0.7624, 0.374, 0.913], ["O", 0.4137, 0.6024, 0.8668], ["Ca", 0.8779, 0.8391, 0.9269], ["O", 0.9723, 0.9801, 0.6375], ["O", 0.1112, 0.9462, 0.7656], ["O", 0.793, 0.8506, 0.872], ["O", 0.9942, 0.5079, 0.9642], ["O", 0.2859, 0.3445, 0.8244], ["Ti", 0.6468, 0.8501, 0.721], ["O", 0.5142, 0.824, 0.685], ["Ti", 0.6643, 0.0272, 0.6642], ["Ti", 0.8091, 0.6564, 0.7188], ["O", 0.2205, 0.6911, 0.9071], ["O", 0.0036, 0.6409, 0.7915], ["O", 0.236, 0.9721, 0.7178], ["O", 0.6668, 0.8231, 0.9646], ["O", 0.4767, 0.8065, 0.9185], ["Ti", 0.3839, 0.2574, 0.8049], ["O", 0.1352, 0.0986, 0.9151], ["O", 0.5022, 0.5036, 0.6373], ["O", 0.6937, 0.3514, 0.9641], ["O", 0.1528, 0.8278, 0.6387], ["O", 0.8014, 0.3884, 0.8102], ["Ti", 0.0112, 0.6784, 0.6645], ["O", 0.9177, 0.2788, 0.7003], ["O", 0.1594, 0.3188, 0.9644], ["O", 0.6021, 0.1093, 0.6884], ["O", 0.4533, 0.2549, 0.8958], ["Ca", 0.1894, 0.8379, 0.8136], ["Ti", 0.3179, 0.8226, 0.9391], ["Ti", 0.6436, 0.3661, 0.8848], ["O", 0.3407, 0.9813, 0.9136], ["Ca", 0.7933, 0.5984, 0.8176], ["O", 0.3316, 0.1772, 0.6397], ["Ti", 0.8891, 0.1812, 0.7327], ["Ca", 0.1479, 0.3654, 0.8646], ["O", 0.618, 0.6607, 0.9118], ["Ti", 0.521, 0.6822, 0.9434], ["Ca", 0.3414, 0.9306, 0.6754]]}, "definitions": "The barrier for holes is the channel's valence edge less the insulator's, and that for electrons is the insulator's conduction edge less the channel's. By our own rule, the glass's valence edge passes over one filled level for every 20 anions, which in oxides usually puts it 0.2 to 0.7 eV under the highest, and with nitrogen can put it further. Its conduction edge passes over up to as many empty levels that are spread over fewer than ten atoms.", "run_times": ["r²SCAN and HSE06 on the channel's crystal (8 atoms): 8 s on 16 vCPUs (Intel Xeon).", "melt, quench and vibrations of the glass with PET-MAD, 6 runs (108 atoms): 1,785 to 2,761 s each on 4 vCPUs (AMD EPYC).", "r²SCAN relaxation of the glass in the DFT code, 6 runs (108 atoms): 298 to 961 s each on 16 vCPUs (Intel Xeon).", "levels of the glass in the DFT code, once with HSE06 and twice with dielectric-dependent PBE0, 6 runs (108 atoms): 415 to 753 s each on 16 vCPUs (Intel Xeon).", "melt and quench of the insulator on the channel with PET-MAD, 10 runs (280 atoms): 1,020 to 1,749 s each on 16 vCPUs (AMD EPYC, Intel Xeon).", "r²SCAN relaxation of the stack in the DFT code, 10 runs (376 atoms): 242 to 512 s each on 16 vCPUs (Intel Xeon)."]}